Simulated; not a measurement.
{"formula": "Bi2CdS4", "space_group": "C2/m", "property": "an insulator's quasiparticle gap, as photoemission measures it", "method": {"name": "G₀W₀, starting from the crystal as relaxed in r²SCAN+rVV10", "program": "dft", "settings": {"start": "r²SCAN"}, "as_run": ["G₀W₀ from r²SCAN, by the DFT code, on the structure that r²SCAN+rVV10 relaxed in the DFT code, with the screening's full dependence on frequency and without spin–orbit coupling or phonons."], "by_quantity": ["band gap, least direct gap: G₀W₀ from r²SCAN"], "in_general": "One step of many-body perturbation theory corrects a starting functional's band edges for screened exchange and correlation. Excitons, phonons and spin–orbit coupling, which usually lower absorption edges, are left out. Started from r²SCAN it averaged 0.1 eV above 24 simple solids' measured gaps, and started from HSE06 0.3, scattering by 0.2. From r²SCAN, shallow filled d levels left gaps too narrow, by 1.4 eV in CuCl and 0.5 in ZnO, probably partly because our basis is incomplete. The DFT code calculates the quasiparticle levels. Our own scripts extrapolate them in plane waves and k-points, interpolate the corrections onto the crystal's denser bands, and for heavy atoms may estimate spin–orbit coupling from its effect in r²SCAN."}, "notes": ["G₀W₀ from r²SCAN, by the DFT code, on the structure that r²SCAN+rVV10 relaxed in the DFT code, with the screening's full dependence on frequency and without spin–orbit coupling or phonons."], "caution": "Some of these results are doubtful; see the notes after them.", "structure": {"cell": {"a": 13.032, "b": 3.976, "c": 14.695, "beta": 116.31}, "sites": [["Bi", "4i", 0.2157, 0, 0.3683], ["Bi", "4i", 0.3485, 0, 0.1414], ["Cd", "2a", 0, 0, 0], ["Cd", "2c", 0, 0, 0.5], ["S", "4i", 0.0054, 0, 0.1762], ["S", "4i", 0.1761, 0, 0.6828], ["S", "4i", 0.3348, 0, 0.9573], ["S", "4i", 0.3933, 0, 0.5565]], "relaxed_in": "r²SCAN+rVV10", "starting_structure": "a calculated one from the Open Quantum Materials Database"}, "values": {"band_gap_by_G₀W₀_from_r²SCAN_in_eV": 2.02, "least_direct_gap_by_G₀W₀_from_r²SCAN_in_eV": 2.18, "excess_of_the_least_direct_gap_over_the_band_gap_by_G₀W₀_from_r²SCAN_in_eV": 0.16}, "notes_on_the_results": {"notes": ["Band gap by G₀W₀: 2.02 eV, indirect, from a point near k = (0.01, 0.19, 0.01) to a point near k = (0.67, 0, 0). The least direct gap is 2.18 eV, at a point near k = (0.72, 0, −0.06). Here k is in the reciprocal axes of the conventional cell.", "In r²SCAN without rVV10, G₀W₀'s two edge states lie 1.65 eV apart. With bare exact exchange in place of r²SCAN's exchange and correlation they would lie 6.8 eV apart, so screening takes back 4.8 eV. The quasiparticles' weights Z are 0.76 at the top and 0.79 at the bottom.", "Convergence: 24 k-points, with the screening and the empty bands cut off at 100 eV, give an unconverged 1.91 eV. Extrapolating the mesh, from 5 and 24 points, changes that by −0.01 eV. Extrapolating the basis, by runs with harder PAW files and cutoffs of up to 260 eV on a coarser mesh, and by a remainder that is fitted to higher cutoffs in small cells, changes it by +0.11 eV. An edge lies between the mesh's points, where the correction is interpolated. The numerical error is about ±0.06 eV, mostly from the basis.", "Spin–orbit coupling narrows r²SCAN's gap by 0.46 eV, and with its effect on each edge G₀W₀ would give about 1.56 eV."], "on_the_method": {"caveats": ["An edge lies between the mesh's points, where the correction is interpolated. The numerical error is about ±0.06 eV, mostly from the basis."], "uncertainty_of_the_calculation": {"band gap": "0.06 eV"}}}, "run_times": {"this_calculation": ["G₀W₀@r²SCAN quasiparticle energies with their ground state, 3 runs (14 atoms): from 18 s (4 k-points, 849 bands, 100 eV screening cutoff) to 29 s (4 k-points, 924 bands, 105 eV screening cutoff) on 4 vCPUs (AMD EPYC), summing to 68 s.", "G₀W₀@r²SCAN quasiparticle energies with their ground state, 2 runs (14 atoms): 22 s (4 k-points, 1,733 bands, 165 eV screening cutoff) and 25 s (24 k-points, 849 bands, 100 eV screening cutoff) on 16 vCPUs (AMD EPYC).", "G₀W₀@r²SCAN quasiparticle energies with their ground state (14 atoms, 4 k-points, 3,339 bands, 260 eV screening cutoff): 2.5 min on 60 vCPUs (AMD EPYC).", "r²SCAN+rVV10 single point with band energies, 2 runs (14 atoms, 36 k-points): 6 s (bands at 6 k-points) and 6 s (bands at 4 k-points) on 4 vCPUs (AMD EPYC).", "r²SCAN single point (14 atoms, 36 k-points): 8 s on 4 vCPUs (AMD EPYC).", "r²SCAN single point (14 atoms, 144 k-points): 6 s on 16 vCPUs (AMD EPYC).", "r²SCAN single point with band energies, 2 runs (14 atoms, 36 k-points): 6 s (bands at 49 k-points) and 9 s (bands at 100 k-points) on 16 vCPUs (AMD EPYC).", "r²SCAN single point with band energies, 2 runs (14 atoms, 36 k-points): 7 s (bands at 4 k-points) and 10 s (bands at 30 k-points) on 4 vCPUs (AMD EPYC).", "r²SCAN+SOC single point with band energies (14 atoms, 36 k-points, with a search for the band edges over many further k-points): 13 s on 16 vCPUs (AMD EPYC).", "Together these used 3.0 vCPU-hours."]}}